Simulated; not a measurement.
{"formula": "KCuInCl6", "space_group": "C2", "property": "refractive index and optical absorption", "method": {"name": "r²SCAN+rVV10 by independent particles, moved to HSE06's gap, without excitons, local fields, phonons or spin–orbit coupling", "program": "dft", "known_error": "We have no test on magnets, and in our tests on 54 other crystals with direct gaps over 1.2 eV, it missed the refractive index measured below the gap by 3% on average."}, "notes": ["Spin–orbit coupling, which is left out, may change the gap and this spectrum.", "The onsets share the error of HSE06's gap. In our tests on 44 magnetic insulators of 3d metals, HSE06 missed the measured gap, mostly an edge of absorption, by 0.7 eV on average, and was usually too wide.", "Coordinates of k are in the reciprocal axes of the conventional cell.", "The remaining notes are on the crystal's structure and ground state.", "Without a U, the gap in r²SCAN+rVV10 of a compound with moments on an open d shell can be several times too narrow.", "r²SCAN+rVV10 can choose the wrong magnetic order, or give one to a crystal that really has none."], "caution": "Some of these results are doubtful; see the notes after them.", "structure": {"cell": {"a": 6.735, "b": 10.647, "c": 6.743, "beta": 94.92}, "sites": [["K", "2a", 0, 0, 0], ["Cu", "2b", 0, 0.6866, 0.5], ["In", "2b", 0, 0.3421, 0.5], ["Cl", "4c", 0.1242, 0.531, 0.7116], ["Cl", "4c", 0.182, 0.2038, 0.7417], ["Cl", "4c", 0.1812, 0.836, 0.6859]], "relaxed_in": "r²SCAN+rVV10", "starting_structure": "a calculated one from the Alexandria database"}, "values": {"refractive_index_at_long_wavelengths": 1.72, "electronic_permittivity": 2.96, "refractive_index_at_589_nm": 1.76, "refractive_index_at_589_nm_by_polarisation": {"at 40° from c": 1.68, "at 45° from a": 1.78, "along b": 1.81}, "birefringence_at_long_wavelengths": 0.106, "birefringence_at_589_nm": 0.128, "abbe_number": 25, "onset_of_direct_absorption_at_1_per_μm_eV": 3.09, "onset_above_band_gap_eV": 0.16, "onset_of_direct_absorption_at_10_per_μm_eV": 3.98, "direct_absorption_at_589_nm_per_μm": 0, "efficiency_of_an_ideal_solar_cell_0.5_μm_thick_by_direct_absorption_percent": 1.4}, "ground_state": {"method": "r²SCAN+rVV10", "program": "dft", "energy_above_hull_meV_per_atom": 24, "magnetic_order": "ferromagnetic", "kind_of_order_is_decided_in_this_method": false}, "notes_on_the_results": {"notes": ["Every transition is moved up by 1.98 eV, which makes the least direct gap 3.08 eV, as in HSE06. The band gap in HSE06 is 2.93 eV, and without a phonon or the flip of a spin nothing is absorbed between the two.", "The transition across r²SCAN+rVV10's least direct gap, at a point near k = (0, 0.72, 0.5), is weak: its Kane energy 2|p|²/m is 0.02 eV, as a mean over polarisations. No transition at that point up to 3.0 eV higher has a mean Kane energy of 1 eV.", "Some polarisation reaches 1 per μm at 3.08 eV, but from 3.30 to 3.78 eV none does, and only at 3.93 eV do they all. The first polarisation lies at 13° from a and the last at 36° from c, 37° apart. In between, the strongest absorption falls back to 0.00 per μm, at 3.48 eV.", "Up to 10 eV, the mean ε₂, smoothed by 0.1 eV, has 6 peaks, of which the lowest in energy and the most prominent are 0.87 at 4.1 eV, 1.4 at 6.0 eV, 2.0 at 8.1 eV and 3.9 at 9.6 eV.", "Sunlight (AM1.5G) offers 2.3 mA/cm² above the band gap of 2.93 eV, of which a film 500 nm thick on a mirror, with no reflection at its front, absorbs 0.6 by direct transitions. With only the radiative loss of a perfect absorber with that gap, a film's efficiency would be 1.4%. That is as uncertain as the absorption near the edge.", "The shift exceeds the gap that it corrects, so the strength of the absorption near the edge is uncertain. Where that absorption is strong, the index is uncertain too, even at long wavelengths. In a magnet one shift for all transitions is crude, and those within an ion's own shell, which colour many such crystals, are missing.", "A weaker band lies below the main absorption, and the onset at 1 per μm may be either's.", "The remaining notes are on the crystal's structure and ground state.", "The magnetic order is undecided, since the lowest states are too close to rank with confidence.", "The gap depends on the order: in r²SCAN+rVV10 and on the same k-points, another state, with opposed spins and no net moment, has a gap that is 0.07 eV wider."]}, "run_times": {"this_property": ["HSE06 single point with band energies (9 atoms, 32 k-points, bands at 3 k-points, spin-polarised): 43 s on 16 vCPUs (Intel Xeon).", "r²SCAN+rVV10 single point with independent-particle optics (9 atoms, 192 k-points, 96-point k-mesh for the optics, 86 bands, k·p interpolation between the k-points, spin-polarised): 49 s on 16 vCPUs (Intel Xeon).", "r²SCAN+rVV10 single point with independent-particle optics (9 atoms, 192 k-points, 1 k-point for the optics, 15 empty bands, spin-polarised): 47 s on 16 vCPUs (Intel Xeon).", "Together these used 37 vCPU-minutes."]}}